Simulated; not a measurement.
{"formula": "Mg2CrPt9", "space_group": "P4/mmm", "property": "magnetic moments under pressure", "method": {"name": "r²SCAN, from cells of slightly less and more volume with the shape and atoms relaxed, at 0 K", "program": "dft", "known_error": "In our tests of r²SCAN on three strongly magnetic metals, the net moment's fall with pressure was within 12% of the measured one in two of them, but three times too small in YFe₂, and in 29 crystals whose d ln m/d ln V was 1 or more, another meta-GGA found no magnetic order in half, and typically differed by a factor of two in the rest."}, "notes": ["The values leave out spin–orbit coupling.", "The remaining notes are on the crystal's structure and ground state.", "r²SCAN can give a metal moments that are too large, or that the real one lacks, and can choose the wrong order."], "caution": "The crystal's structure or ground state is in some doubt; see the notes after the results.", "structure": {"cell": {"a": 3.925, "c": 11.714}, "sites": [["Mg", "2g", 0, 0, 0.3341], ["Cr", "1a", 0, 0, 0], ["Pt", "1c", 0.5, 0.5, 0], ["Pt", "2e", 0, 0.5, 0.5], ["Pt", "2h", 0.5, 0.5, 0.3321], ["Pt", "4i", 0, 0.5, 0.1631]], "relaxed_in": "r²SCAN", "starting_structure": "a calculated one from the Alexandria database"}, "values": {"log_moment_slope_with_log_volume": 0.89, "hydrostatic_bulk_modulus_GPa": 213}, "ground_state": {"method": "r²SCAN", "program": "dft", "energy_above_hull_meV_per_atom": 0, "magnetic_order": "antiferromagnetic"}, "notes_on_the_results": {"notes": ["With 2% less and more volume (steps of 0.02 in ln V), and the shape and atoms relaxed, in the same magnetic order, the pressure changes by +4.49 and −4.04 GPa, which is a bulk modulus of 213 GPa. Each 1% of volume changes a by 0.34% and c by 0.33%.", "The integral of the spin density's size, which is 0.31 μB per atom, changes by −1.83% when squeezed and by +1.73% when stretched, so d ln m/d ln V is 0.89.", "The remaining notes are on the crystal's structure and ground state.", "A non-collinear magnetic order, of which none was calculated, is likely to be lower."]}, "run_times": {"this_property": ["r²SCAN relaxation in a fixed cell, 6 runs (24 atoms, 320 k-points, spin-polarised): from 37 s (1 step) to 3.0 min (2 steps) on 16 vCPUs, summing to 12 min."]}}